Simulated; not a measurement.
{"material": "amorphous SiO₂/largely crystalline HfO₂ with an oxide layer of 75% B and 25% Ag", "family": "dipole layers between amorphous silica and largely crystalline hafnia", "design": {"dopant": "Ag", "codopant": "B", "share": 75}, "added_cations_1e14_per_cm2": {"Ag": 1.81, "B": 5.44}, "method": "Learned potentials made this structure. NEP89 quenched the two films, and PET-MAD relaxed them, and then, with every mass set to 25 u, melted the middle of the stack at 5000 K, held it at 3200 K for 4.5 ps, cooled it to 1400 K in 9 ps and then to 100 K, and relaxed it. r²SCAN at 500 eV (PAW, Γ point, dipole correction) then relaxed it for up to 12 steps, towards 0.12 eV/Å. Atoms tagged 0 stayed where the potentials put them, and those tagged 2 moved as one body. The undoped stacks' and crystalline oxides' values were calculated beforehand in the DFT code, with the same PAW files. A threshold shift is the vacuum step of a blank, which is the same stack with a layer of HfO₂, less this stack's.", "check_against_measurements": "This method missed its check: for six elements, differences between mean shifts were 0.32 V off, where 0.25 was allowed and predicting no change gives 0.44. That supports a large change's direction, and not its size. The other quantities are unchecked. No measured shift was compared for Ag. No measured shift was compared for B.", "limits": "There is no silicon channel, gate metal or fixed charge, and the layer was put at the interface by hand. The potentials have no explicit long-range electrostatics. PET-MAD's energies favour large dipoles more than r²SCAN's do, so it probably exaggerates differences between layers. The slab's free faces can set its gap. The melt's height is fixed by an assumed volume for each oxide, which the added thickness mostly repeats.", "note": "This is one small glass. Its step scatters from glass to glass by 0.6 to 1.2 V, depending on the layer, so only the mean of many is a prediction. A state's shares are as the DFT code divides it among the atoms, and another division would give other shares.", "zero_of_the_shifts": "The blank only adds HfO₂ to HfO₂, which should shift nothing, yet its vacuum step lies 0.26 ± 0.05 V from that of the stack with no layer, for an unknown cause. So the zero of these shifts is unsure by about that much, and those from the blank were mostly more negative than the measured ones.", "threshold_shift_of_all_cells_V": {"mean": -0.613, "standard_error": 0.095, "cells": 127, "mean_from_the_stack_with_no_layer": -0.352}, "r2SCAN": {"vacuum_step_hafnia_less_silica_eV": -0.765, "slab_gap_eV": 3.579, "highest_filled_state_shares": {"Si": 0.0, "O": 0.49, "Hf": 0.03, "Ag": 0.48, "B": 0.0}, "lowest_empty_state_shares": {"Si": 0.01, "O": 0.41, "Hf": 0.49, "Ag": 0.08, "B": 0.01}, "threshold_shift_V": -1.152, "largest_force_left_eV_per_angstrom": 0.12, "dopants": {"Ag": {"effective_coordination_number": 5.07, "oxygen_bond_angstrom": 2.458, "share_of_its_oxygens_on_Si": 0.5, "share_of_its_oxygens_on_Hf": 0.64}, "B": {"effective_coordination_number": 2.97, "oxygen_bond_angstrom": 1.368, "share_of_its_oxygens_on_Si": 0.35, "share_of_its_oxygens_on_Hf": 0.59}}, "Si_O_Si_bridges": 42, "oxygens_on_one_Si": 12, "O_O_bonds": 0}, "structure_from_the_learned_potentials": {"cell_angstrom": [10.5, 10.5, 28.0], "elements": "Si Si O O Si O Si O O O O O Si O O O Si O O O O Si O O Si O O O O O Si O O O O O O Si O O Si O O O Si O O O O O O Si O Si O O O Si O Si Si O Si Si Si Si Si O Si O Si O O O O Hf O Hf O O Hf O O Hf Hf Hf O Hf Hf O Hf O O O O O O O O Hf Hf O O O Hf Hf O Hf O O O O O Hf O O Hf Hf O O O Hf O O O O O Hf O O O Hf Hf O O O O Hf Hf Hf O O O O Ag O O O B O B O O B Ag B O O B O B O", "tags": "111011001010100101001111001110011000111011100111001000000111101000000110222122221111121121111222212122212212221121122211112111211122212211212121111111111111111111", "positions_angstrom": [[0.234, 1.153, 13.624], [9.913, 5.27, 10.581], [0.412, 0.293, 12.231], [8.092, 8.083, 7.518], [0.219, 2.861, 8.858], [1.947, 6.73, 15.6], [3.524, 4.917, 7.543], [3.116, 3.634, 6.599], [1.476, 9.925, 9.89], [4.098, 6.416, 5.052], [3.886, 3.294, 11.063], [0.769, 2.7, 5.622], [0.216, 0.229, 10.606], [2.774, 8.664, 6.022], [2.64, 6.227, 7.184], [7.67, 1.424, 9.435], [5.498, 5.743, 5.684], [0.308, 4.296, 9.612], [1.29, 6.825, 5.096], [4.812, 10.078, 5.616], [4.052, 8.987, 10.456], [4.256, 4.722, 10.431], [9.757, 6.804, 9.908], [3.42, 0.915, 10.458], [6.309, 0.128, 5.81], [5.06, 5.32, 7.19], [6.58, 9.768, 10.616], [5.745, 7.875, 12.327], [3.343, 4.789, 9.116], [6.863, 2.955, 7.253], [2.055, 2.389, 6.579], [5.152, 2.068, 8.957], [3.422, 6.591, 13.694], [10.346, 6.828, 7.437], [1.585, 2.335, 8.137], [8.13, 5.674, 8.531], [2.327, 4.573, 13.019], [7.838, 0.304, 10.615], [5.804, 1.726, 11.473], [6.619, 6.899, 5.628], [0.738, 4.29, 13.257], [0.006, 1.721, 9.991], [8.976, 9.912, 16.74], [3.594, 10.123, 8.051], [2.75, 7.057, 5.791], [8.427, 4.569, 10.74], [5.818, 4.665, 9.928], [9.257, 10.024, 10.37], [6.418, 1.572, 5.051], [9.166, 7.465, 5.196], [7.92, 1.06, 12.075], [3.431, 10.082, 6.444], [10.021, 4.987, 5.685], [7.791, 7.989, 5.91], [2.642, 0.963, 6.081], [6.151, 4.342, 5.076], [6.517, 0.387, 7.395], [5.32, 9.209, 11.501], [1.443, 0.662, 14.594], [3.104, 10.042, 9.627], [4.612, 2.001, 10.471], [9.66, 3.036, 7.606], [7.282, 5.374, 9.918], [9.029, 7.041, 8.357], [10.364, 6.546, 5.826], [6.956, 3.012, 5.62], [6.589, 1.735, 8.28], [8.534, 3.008, 5.224], [9.867, 3.431, 6.031], [0.033, 5.209, 12.092], [8.363, 0.491, 15.716], [7.341, 9.453, 5.357], [6.083, 7.455, 22.943], [8.475, 9.204, 20.936], [3.275, 0.454, 22.891], [5.78, 1.909, 15.487], [5.754, 2.205, 21.132], [9.892, 0.451, 21.421], [6.082, 0.455, 22.944], [3.226, 9.205, 20.934], [2.564, 10.291, 16.0], [4.688, 5.976, 17.592], [4.871, 9.374, 16.831], [5.599, 9.377, 18.614], [5.645, 4.242, 17.713], [7.226, 9.204, 22.521], [4.485, 0.405, 19.332], [8.37, 2.099, 18.752], [4.641, 7.454, 21.417], [7.341, 7.861, 18.559], [8.832, 9.367, 18.672], [8.215, 4.579, 14.508], [0.346, 4.614, 14.79], [5.754, 5.704, 21.131], [3.225, 2.206, 20.934], [0.833, 0.451, 22.947], [3.225, 5.708, 20.934], [7.299, 3.811, 18.843], [8.523, 3.955, 22.895], [8.338, 6.068, 18.656], [1.978, 5.702, 22.522], [6.082, 3.956, 22.945], [0.503, 9.203, 21.134], [6.368, 5.662, 12.762], [7.228, 5.704, 22.522], [1.978, 2.202, 22.521], [10.0, 2.791, 17.344], [7.227, 2.203, 22.522], [0.833, 3.952, 22.949], [3.274, 3.954, 22.89], [6.25, 7.459, 15.064], [1.264, 9.006, 17.006], [8.475, 2.205, 20.937], [9.36, 4.316, 16.018], [4.968, 10.036, 12.848], [3.275, 7.455, 22.893], [9.89, 7.452, 21.422], [4.642, 3.955, 21.417], [7.231, 0.194, 18.746], [9.862, 3.797, 19.328], [5.525, 3.996, 15.579], [6.546, 5.522, 14.74], [0.503, 5.702, 21.135], [0.425, 2.691, 13.118], [6.944, 6.768, 10.687], [9.921, 5.817, 17.256], [0.502, 2.203, 21.137], [5.352, 9.148, 14.764], [1.62, 3.246, 18.562], [4.462, 3.853, 19.302], [0.834, 7.452, 22.946], [1.979, 9.201, 22.521], [9.891, 3.952, 21.422], [7.759, 1.868, 16.506], [8.524, 7.455, 22.896], [8.524, 0.453, 22.894], [4.938, 2.332, 17.353], [1.079, 7.101, 17.332], [4.642, 0.456, 21.419], [3.389, 2.171, 18.791], [5.753, 9.205, 21.131], [2.452, 0.914, 17.546], [8.475, 5.706, 20.937], [9.757, 0.57, 19.291], [3.154, 0.969, 12.925], [6.91, 10.485, 15.128], [3.808, 5.79, 11.553], [9.385, 0.934, 14.527], [0.308, 3.29, 18.426], [4.608, 7.66, 19.249], [2.844, 7.261, 14.75], [2.584, 6.71, 18.441], [6.515, 2.247, 13.66], [6.363, 6.723, 11.937], [1.955, 9.644, 19.138], [3.154, 5.629, 12.764], [7.452, 5.367, 16.921], [3.292, 8.569, 14.888], [3.955, 6.732, 18.432], [9.868, 7.546, 19.093], [6.759, 1.709, 12.465], [4.251, 0.697, 15.118]]}, "structure_after_r2SCAN": {"cell_angstrom": [10.5, 10.5, 28.0], "elements": "Si Si O O Si O Si O O O O O Si O O O Si O O O O Si O O Si O O O O O Si O O O O O O Si O O Si O O O Si O O O O O O Si O Si O O O Si O Si Si O Si Si Si Si Si O Si O Si O O O O Hf O Hf O O Hf O O Hf Hf Hf O Hf Hf O Hf O O O O O O O O Hf Hf O O O Hf Hf O Hf O O O O O Hf O O Hf Hf O O O Hf O O O O O Hf O O O Hf Hf O O O O Hf Hf Hf O O O O Ag O O O B O B O O B Ag B O O B O B O", "tags": "111011001010100101001111001110011000111011100111001000000111101000000110222122221111121121111222212122212212221121122211112111211122212211212121111111111111111111", "positions_angstrom": [[0.616, 1.471, 13.356], [10.022, 5.371, 10.55], [0.581, 0.421, 12.126], [8.092, 8.083, 7.518], [0.228, 2.905, 8.838], [2.128, 7.197, 15.337], [3.524, 4.917, 7.543], [3.116, 3.634, 6.599], [1.462, 9.978, 9.783], [4.098, 6.416, 5.052], [3.941, 3.412, 11.098], [0.769, 2.7, 5.622], [0.254, 0.295, 10.542], [2.774, 8.664, 6.022], [2.64, 6.227, 7.184], [7.725, 1.481, 9.376], [5.498, 5.743, 5.684], [0.336, 4.36, 9.548], [1.29, 6.825, 5.096], [4.812, 10.078, 5.616], [4.052, 9.181, 10.482], [4.358, 4.819, 10.407], [9.786, 6.884, 9.874], [3.327, 1.082, 10.366], [6.309, 0.128, 5.81], [5.06, 5.32, 7.19], [6.625, 9.853, 10.507], [5.757, 8.038, 12.174], [3.402, 4.78, 9.12], [6.863, 2.955, 7.253], [2.055, 2.389, 6.579], [5.124, 2.12, 8.874], [3.443, 7.244, 13.322], [10.346, 6.828, 7.437], [1.585, 2.335, 8.137], [8.13, 5.674, 8.531], [2.661, 4.988, 13.039], [7.888, 0.363, 10.555], [5.826, 1.796, 11.283], [6.619, 6.899, 5.628], [1.112, 4.493, 13.091], [-0.03, 1.783, 9.961], [9.471, 10.636, 16.392], [3.594, 10.123, 8.051], [2.75, 7.057, 5.791], [8.534, 4.714, 10.819], [5.919, 4.659, 9.961], [9.3, 10.066, 10.371], [6.418, 1.572, 5.051], [9.166, 7.465, 5.196], [7.933, 1.183, 11.977], [3.431, 10.082, 6.444], [10.021, 4.987, 5.685], [7.791, 7.989, 5.91], [2.642, 0.963, 6.081], [6.151, 4.342, 5.076], [6.517, 0.387, 7.395], [5.36, 9.409, 11.454], [1.723, 0.983, 14.425], [3.084, 10.158, 9.61], [4.564, 2.092, 10.379], [9.66, 3.036, 7.606], [7.354, 5.424, 9.952], [9.029, 7.041, 8.357], [10.364, 6.546, 5.826], [6.956, 3.012, 5.62], [6.589, 1.735, 8.28], [8.534, 3.008, 5.224], [9.867, 3.431, 6.031], [0.325, 5.385, 11.969], [8.772, 1.182, 15.405], [7.341, 9.453, 5.357], [6.802, 7.969, 22.673], [9.194, 9.718, 20.666], [3.994, 0.968, 22.621], [6.113, 2.442, 15.218], [6.473, 2.719, 20.862], [10.611, 0.965, 21.152], [6.802, 0.969, 22.674], [3.945, 9.72, 20.664], [2.815, 10.688, 15.84], [5.216, 6.458, 17.313], [5.507, 9.867, 16.69], [6.337, 9.894, 18.411], [6.226, 4.757, 17.474], [7.946, 9.718, 22.251], [5.214, 0.946, 19.072], [9.048, 2.605, 18.57], [5.36, 7.969, 21.147], [8.066, 8.446, 18.273], [9.618, 9.914, 18.265], [8.776, 5.385, 14.278], [0.678, 4.536, 14.632], [6.473, 6.218, 20.861], [3.944, 2.72, 20.664], [1.552, 0.965, 22.677], [3.944, 6.222, 20.665], [7.99, 4.35, 18.538], [9.242, 4.469, 22.626], [8.926, 6.568, 18.414], [2.698, 6.216, 22.252], [6.802, 4.47, 22.675], [1.223, 9.717, 20.864], [6.507, 5.916, 12.707], [7.947, 6.218, 22.252], [2.697, 2.716, 22.252], [10.595, 3.17, 17.149], [7.947, 2.717, 22.252], [1.552, 4.466, 22.68], [3.993, 4.468, 22.62], [6.802, 8.077, 14.766], [1.414, 9.465, 16.873], [9.194, 2.72, 20.667], [9.656, 4.643, 15.831], [5.158, 10.311, 12.78], [3.994, 7.969, 22.623], [10.61, 7.966, 21.152], [5.361, 4.469, 21.148], [7.97, 0.741, 18.47], [10.58, 4.266, 19.086], [6.057, 4.526, 15.363], [7.039, 6.118, 14.602], [1.222, 6.216, 20.865], [1.066, 2.901, 12.707], [6.97, 6.881, 10.556], [10.424, 6.139, 17.038], [1.222, 2.717, 20.867], [5.729, 9.664, 14.668], [2.281, 3.751, 18.19], [5.123, 4.331, 19.067], [1.554, 7.966, 22.676], [2.699, 9.715, 22.251], [10.61, 4.466, 21.153], [8.301, 2.66, 16.09], [9.243, 7.969, 22.626], [9.243, 0.967, 22.624], [5.427, 2.863, 17.088], [1.516, 7.525, 17.2], [5.362, 0.97, 21.149], [3.994, 2.65, 18.54], [6.472, 9.719, 20.861], [2.998, 1.286, 17.397], [9.194, 6.22, 20.667], [10.473, 1.06, 19.024], [3.705, 2.238, 13.169], [7.275, 11.152, 14.96], [3.993, 6.038, 11.388], [9.71, 1.576, 14.149], [0.953, 3.739, 18.135], [5.326, 8.148, 18.978], [3.054, 7.758, 14.541], [3.213, 7.452, 18.109], [6.602, 2.726, 13.3], [6.412, 6.921, 11.814], [2.696, 10.093, 18.889], [3.339, 6.093, 12.607], [7.903, 5.961, 16.703], [3.681, 8.954, 14.922], [4.579, 7.314, 18.139], [10.528, 7.989, 18.818], [6.805, 1.939, 12.236], [4.55, 1.179, 14.997]]}, "run_times": ["melt and quench of 2 cells with the learned potential PET-MAD, 64 runs (162 atoms): 2,825 to 5,617 s each on 4 vCPUs (AMD EPYC, Intel Xeon).", "r²SCAN relaxation, 127 runs (162 atoms): 125 to 1,172 s each on 16 vCPUs (AMD EPYC, Intel Xeon).", "HSE06 single point, 4 runs (162 atoms): 470 to 717 s each on 16 vCPUs (AMD EPYC, Intel Xeon)."]}